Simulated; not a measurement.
{"material": "amorphous SiO₂/largely crystalline HfO₂ with an oxide layer of 75% Mo and 25% Ta", "family": "dipole layers between amorphous silica and largely crystalline hafnia", "design": {"dopant": "Ta", "codopant": "Mo", "share": 75}, "added_cations_1e14_per_cm2": {"Mo": 5.44, "Ta": 1.81}, "method": "Learned potentials made this structure. NEP89 quenched the two films, and PET-MAD relaxed them, and then, with every mass set to 25 u, melted the middle of the stack at 5000 K, held it at 3200 K for 4.5 ps, cooled it to 1400 K in 9 ps and then to 100 K, and relaxed it. r²SCAN at 500 eV (PAW, Γ point, dipole correction) then relaxed it for up to 12 steps, towards 0.12 eV/Å. Atoms tagged 0 stayed where the potentials put them, and those tagged 2 moved as one body. The undoped stacks' and crystalline oxides' values were calculated beforehand in the DFT code, with the same PAW files. A threshold shift is the vacuum step of a blank, which is the same stack with a layer of HfO₂, less this stack's.", "check_against_measurements": "This method missed its check: for six elements, differences between mean shifts were 0.32 V off, where 0.25 was allowed and predicting no change gives 0.44. That supports a large change's direction, and not its size. The other quantities are unchecked. No measured shift was compared for Mo.", "limits": "There is no silicon channel, gate metal or fixed charge, and the layer was put at the interface by hand. The potentials have no explicit long-range electrostatics. PET-MAD's energies favour large dipoles more than r²SCAN's do, so it probably exaggerates differences between layers. The slab's free faces can set its gap. The melt's height is fixed by an assumed volume for each oxide, which the added thickness mostly repeats.", "note": "This is one small glass. Its step scatters from glass to glass by 0.6 to 1.2 V, depending on the layer, so only the mean of many is a prediction. A state's shares are as the DFT code divides it among the atoms, and another division would give other shares.", "zero_of_the_shifts": "The blank only adds HfO₂ to HfO₂, which should shift nothing, yet its vacuum step lies 0.26 ± 0.05 V from that of the stack with no layer, for an unknown cause. So the zero of these shifts is unsure by about that much, and those from the blank were mostly more negative than the measured ones.", "threshold_shift_of_all_cells_V": {"mean": -0.42, "standard_error": 0.08, "cells": 127, "mean_from_the_stack_with_no_layer": -0.156}, "r2SCAN": {"vacuum_step_hafnia_less_silica_eV": -2.309, "slab_gap_eV": 2.582, "highest_filled_state_shares": {"Si": 0.01, "O": 0.97, "Hf": 0.0, "Ta": 0.0, "Mo": 0.02}, "lowest_empty_state_shares": {"Si": 0.0, "O": 0.4, "Hf": 0.03, "Ta": 0.01, "Mo": 0.56}, "threshold_shift_V": 0.769, "largest_force_left_eV_per_angstrom": 0.074, "dopants": {"Mo": {"effective_coordination_number": 3.99, "oxygen_bond_angstrom": 1.781, "share_of_its_oxygens_on_Si": 0.19, "share_of_its_oxygens_on_Hf": 0.42}, "Ta": {"effective_coordination_number": 4.88, "oxygen_bond_angstrom": 1.927, "share_of_its_oxygens_on_Si": 0.0, "share_of_its_oxygens_on_Hf": 0.6}}, "Si_O_Si_bridges": 44, "oxygens_on_one_Si": 8, "O_O_bonds": 0}, "structure_from_the_learned_potentials": {"cell_angstrom": [10.5, 10.5, 31.0], "elements": "Si O Si O O O O Si Si Si O Si Si O O O O O Si O O O Si Si O O Si O O Si Si O Si O O O O O Si O O Si O O O O O Si Si O O O O Si Si O O O O O O Si Si O O O O Si O Si O O O Hf Hf O Hf Hf O Hf Hf O O O O O O O O O Hf Hf Hf O O O O O O O Hf Hf Hf Hf O O O O Hf O O O Hf O O Hf O O O O O Hf O O O O O Hf O O O O Hf O Hf Hf Hf Hf O O O O O Hf O O O O Ta Mo O O O O Mo O Mo O O O O O O O O O Mo O O Ta Mo O Mo O O", "tags": "1111100100001101100111010101011000010011100001010010110000011100101110112221112112112111112221111212111212121111121222121121221211121111121112211111111111111111111111111111111", "positions_angstrom": [[6.296, 7.003, 9.664], [1.151, 0.741, 12.872], [1.75, 4.343, 10.694], [3.473, 1.343, 12.175], [7.242, 0.492, 9.905], [4.228, 0.771, 6.134], [3.615, 0.023, 8.489], [10.074, 6.222, 10.226], [8.544, 1.323, 6.25], [1.654, 8.799, 6.754], [7.317, 7.693, 6.231], [6.32, 3.353, 6.286], [8.043, 6.351, 16.146], [7.161, 3.45, 10.301], [10.498, 6.438, 8.675], [6.605, 6.07, 10.923], [9.408, 7.634, 10.58], [3.289, 8.769, 6.585], [4.272, 9.977, 7.104], [6.533, 8.532, 10.049], [4.369, 0.757, 18.884], [9.012, 5.068, 10.573], [1.027, 1.058, 5.965], [5.91, 3.073, 9.341], [3.034, 5.487, 8.151], [5.028, 2.064, 10.248], [7.544, 6.204, 6.874], [0.322, 9.018, 12.135], [8.376, 9.32, 8.114], [5.009, 1.434, 11.758], [7.548, 4.777, 11.157], [3.107, 3.1, 7.26], [0.102, 6.146, 7.095], [7.594, 2.522, 5.701], [7.888, 10.376, 5.834], [7.344, 4.652, 12.761], [9.104, 5.886, 6.567], [1.35, 9.315, 8.296], [1.951, 1.488, 11.679], [9.728, 10.285, 10.052], [0.883, 5.671, 11.017], [2.081, 4.222, 7.795], [1.308, 1.248, 7.571], [0.946, 4.78, 6.788], [2.177, 1.953, 5.187], [1.558, 3.068, 11.656], [8.712, 1.345, 7.894], [6.825, 9.815, 10.968], [7.343, 9.203, 6.834], [6.665, 4.953, 6.293], [7.767, 1.674, 14.925], [1.139, 9.95, 5.707], [5.559, 10.392, 11.744], [4.012, 5.5, 9.415], [8.544, 0.18, 9.018], [5.803, 9.532, 7.226], [6.145, 2.661, 7.764], [0.892, 7.412, 6.446], [7.179, 6.339, 8.453], [7.055, 6.301, 14.861], [1.416, 3.765, 9.202], [6.326, 5.206, 13.903], [2.012, 0.276, 8.682], [4.918, 3.121, 5.449], [3.266, 4.947, 10.746], [10.025, 1.533, 5.605], [1.795, 0.826, 10.186], [9.546, 9.11, 11.194], [5.171, 4.465, 9.099], [3.613, 2.255, 5.96], [4.687, 6.959, 9.434], [8.113, 9.477, 11.903], [2.074, 9.658, 23.964], [9.08, 7.987, 25.094], [0.341, 5.55, 23.486], [2.101, 7.328, 16.611], [9.067, 2.643, 22.868], [5.762, 2.432, 18.613], [9.09, 4.561, 23.991], [4.05, 4.295, 20.452], [5.467, 8.007, 21.374], [7.331, 6.742, 25.222], [5.896, 4.433, 19.498], [6.861, 0.769, 19.056], [5.578, 1.594, 24.668], [9.046, 1.554, 21.094], [7.443, 8.778, 21.775], [5.058, 2.39, 20.748], [5.57, 10.038, 20.806], [7.134, 1.087, 22.654], [3.821, 0.259, 24.501], [7.322, 0.258, 24.513], [5.578, 7.995, 25.088], [3.696, 8.909, 21.875], [3.807, 3.694, 22.441], [5.856, 9.682, 16.804], [5.236, 0.426, 14.506], [3.833, 9.181, 25.804], [9.361, 5.424, 15.861], [9.081, 1.591, 24.684], [0.371, 0.496, 20.727], [8.905, 8.859, 18.02], [3.668, 0.447, 20.79], [3.841, 5.553, 23.484], [4.153, 6.112, 21.45], [2.08, 1.595, 24.666], [9.486, 4.322, 19.722], [2.069, 7.088, 23.287], [7.755, 5.208, 19.357], [3.91, 1.162, 22.721], [2.467, 2.744, 16.032], [9.297, 9.692, 20.036], [2.004, 2.651, 22.89], [5.591, 4.567, 23.981], [3.783, 5.286, 16.148], [0.32, 0.257, 24.511], [5.571, 7.087, 23.282], [3.83, 6.74, 25.225], [2.164, 7.932, 13.635], [0.326, 9.177, 25.813], [2.104, 4.482, 20.369], [7.586, 0.115, 20.828], [7.32, 9.18, 25.813], [2.062, 9.791, 20.073], [2.09, 4.565, 23.983], [0.331, 6.736, 25.231], [7.33, 3.639, 22.431], [7.346, 5.551, 23.484], [0.291, 3.644, 22.474], [5.816, 2.265, 12.899], [4.476, 8.034, 14.985], [5.58, 9.66, 23.952], [3.321, 6.44, 14.448], [0.357, 6.359, 21.497], [0.578, 5.407, 19.598], [9.126, 7.768, 21.253], [5.604, 2.631, 22.889], [2.077, 7.99, 25.093], [3.477, 9.419, 17.485], [7.768, 3.049, 18.307], [0.376, 1.126, 22.718], [9.084, 7.084, 23.286], [9.074, 9.654, 23.967], [1.96, 8.024, 21.392], [0.309, 8.993, 21.794], [7.403, 5.843, 17.542], [5.569, 2.082, 16.605], [1.7, 5.23, 14.472], [4.316, 9.728, 15.569], [9.252, 1.966, 17.836], [1.874, 7.217, 19.421], [3.796, 3.474, 18.454], [9.388, 7.027, 19.307], [10.476, 9.393, 14.825], [6.156, 2.086, 14.821], [1.332, 4.808, 17.732], [2.065, 8.368, 17.958], [2.084, 1.734, 21.005], [7.503, 6.216, 21.256], [4.856, 5.722, 13.45], [0.517, 9.152, 17.797], [8.524, 7.87, 16.41], [0.099, 1.593, 18.971], [8.844, 0.296, 17.299], [2.573, 10.161, 14.967], [6.092, 3.935, 14.901], [10.354, 5.144, 14.279], [4.725, 8.06, 19.425], [7.179, 8.743, 19.017], [5.5, 9.626, 18.624], [1.222, 9.515, 13.722], [9.984, 2.742, 16.553], [2.808, 4.065, 17.012], [9.836, 6.377, 13.24], [9.944, 3.666, 13.586]]}, "structure_after_r2SCAN": {"cell_angstrom": [10.5, 10.5, 31.0], "elements": "Si O Si O O O O Si Si Si O Si Si O O O O O Si O O O Si Si O O Si O O Si Si O Si O O O O O Si O O Si O O O O O Si Si O O O O Si Si O O O O O O Si Si O O O O Si O Si O O O Hf Hf O Hf Hf O Hf Hf O O O O O O O O O Hf Hf Hf O O O O O O O Hf Hf Hf Hf O O O O Hf O O O Hf O O Hf O O O O O Hf O O O O O Hf O O O O Hf O Hf Hf Hf Hf O O O O O Hf O O O O Ta Mo O O O O Mo O Mo O O O O O O O O O Mo O O Ta Mo O Mo O O", "tags": "1111100100001101100111010101011000010011100001010010110000011100101110112221112112112111112221111212111212121111121222121121221211121111121112211111111111111111111111111111111", "positions_angstrom": [[6.297, 6.99, 9.661], [1.216, 0.76, 12.881], [1.755, 4.356, 10.684], [3.507, 1.412, 12.179], [7.234, 0.489, 9.897], [4.228, 0.771, 6.134], [3.615, 0.023, 8.489], [10.087, 6.237, 10.225], [8.544, 1.323, 6.25], [1.654, 8.799, 6.754], [7.317, 7.693, 6.231], [6.32, 3.353, 6.286], [8.128, 6.222, 16.073], [7.183, 3.45, 10.27], [10.498, 6.438, 8.675], [6.629, 6.069, 10.925], [9.444, 7.65, 10.608], [3.289, 8.769, 6.585], [4.272, 9.977, 7.104], [6.548, 8.521, 10.008], [4.56, 0.668, 18.754], [9.029, 5.076, 10.558], [1.027, 1.058, 5.965], [5.92, 3.086, 9.323], [3.034, 5.487, 8.151], [5.028, 2.07, 10.207], [7.544, 6.204, 6.874], [0.213, 9.066, 12.26], [8.376, 9.32, 8.114], [5.022, 1.413, 11.692], [7.569, 4.77, 11.134], [3.107, 3.1, 7.26], [0.102, 6.146, 7.095], [7.594, 2.522, 5.701], [7.888, 10.376, 5.834], [7.366, 4.611, 12.737], [9.104, 5.886, 6.567], [1.35, 9.315, 8.296], [1.985, 1.516, 11.671], [9.714, 10.291, 10.078], [0.893, 5.684, 11.024], [2.081, 4.222, 7.795], [1.308, 1.248, 7.571], [0.946, 4.78, 6.788], [2.177, 1.953, 5.187], [1.581, 3.086, 11.651], [8.712, 1.345, 7.894], [6.795, 9.799, 10.931], [7.343, 9.203, 6.834], [6.665, 4.953, 6.293], [7.954, 1.763, 14.759], [1.139, 9.95, 5.707], [5.487, 10.35, 11.658], [4.013, 5.506, 9.41], [8.544, 0.18, 9.018], [5.803, 9.532, 7.226], [6.145, 2.661, 7.764], [0.892, 7.412, 6.446], [7.179, 6.339, 8.453], [7.064, 6.218, 14.853], [1.413, 3.774, 9.201], [6.331, 5.152, 13.866], [2.012, 0.276, 8.682], [4.918, 3.121, 5.449], [3.268, 4.958, 10.743], [10.025, 1.533, 5.605], [1.811, 0.825, 10.197], [9.505, 9.128, 11.228], [5.18, 4.48, 9.104], [3.613, 2.255, 5.96], [4.687, 6.961, 9.453], [8.054, 9.468, 11.905], [2.27, 9.579, 23.84], [9.276, 7.908, 24.971], [0.537, 5.471, 23.362], [2.13, 7.312, 16.522], [9.268, 2.56, 22.746], [5.96, 2.346, 18.462], [9.285, 4.482, 23.868], [4.239, 4.209, 20.335], [5.658, 7.946, 21.274], [7.527, 6.663, 25.098], [6.116, 4.301, 19.43], [7.043, 0.697, 18.945], [5.774, 1.516, 24.545], [9.241, 1.456, 20.994], [7.64, 8.709, 21.68], [5.206, 2.288, 20.622], [5.754, 9.961, 20.706], [7.318, 1.004, 22.53], [4.017, 0.18, 24.378], [7.518, 0.18, 24.389], [5.773, 7.916, 24.964], [3.884, 8.823, 21.779], [4.005, 3.615, 22.329], [6.058, 9.49, 16.704], [5.522, 0.296, 14.413], [4.028, 9.102, 25.681], [9.36, 5.191, 15.753], [9.277, 1.512, 24.561], [0.554, 0.413, 20.593], [9.078, 8.742, 17.891], [3.87, 0.389, 20.659], [4.037, 5.475, 23.361], [4.347, 6.026, 21.338], [2.276, 1.516, 24.543], [9.657, 4.254, 19.701], [2.265, 7.009, 23.164], [7.939, 5.125, 19.289], [4.089, 1.087, 22.604], [2.703, 2.756, 15.864], [9.489, 9.593, 19.934], [2.202, 2.565, 22.764], [5.787, 4.488, 23.858], [3.863, 5.362, 16.079], [0.516, 0.178, 24.388], [5.767, 7.008, 23.158], [4.026, 6.661, 25.101], [2.208, 7.955, 13.566], [0.522, 9.098, 25.689], [2.297, 4.424, 20.258], [7.773, 0.025, 20.693], [7.516, 9.101, 25.689], [2.271, 9.703, 19.95], [2.286, 4.486, 23.859], [0.527, 6.657, 25.107], [7.525, 3.555, 22.316], [7.542, 5.472, 23.36], [0.487, 3.564, 22.366], [5.931, 2.187, 12.799], [4.536, 7.993, 14.864], [5.775, 9.581, 23.829], [3.34, 6.426, 14.336], [0.553, 6.29, 21.386], [0.75, 5.318, 19.486], [9.321, 7.708, 21.139], [5.798, 2.545, 22.768], [2.272, 7.911, 24.969], [3.639, 9.336, 17.377], [7.986, 2.946, 18.121], [0.576, 1.048, 22.597], [9.279, 7.005, 23.163], [9.27, 9.575, 23.843], [2.158, 7.946, 21.27], [0.513, 8.925, 21.69], [7.512, 5.782, 17.502], [5.752, 1.929, 16.498], [1.73, 5.202, 14.393], [4.481, 9.68, 15.466], [9.415, 1.813, 17.634], [2.05, 7.138, 19.304], [4.005, 3.463, 18.303], [9.57, 6.936, 19.205], [10.676, 9.446, 14.962], [6.308, 2.022, 14.686], [1.446, 4.693, 17.623], [2.197, 8.341, 17.874], [2.266, 1.659, 20.873], [7.685, 6.143, 21.164], [4.88, 5.682, 13.373], [0.66, 9.159, 17.777], [8.741, 7.7, 16.311], [0.219, 1.468, 18.824], [8.946, 0.157, 17.128], [2.782, 10.173, 14.844], [6.046, 3.857, 14.823], [10.382, 5.063, 14.17], [4.931, 7.962, 19.324], [7.384, 8.69, 18.949], [5.683, 9.524, 18.502], [1.289, 9.542, 13.72], [10.212, 2.54, 16.358], [2.967, 4.054, 16.891], [9.827, 6.363, 13.241], [9.997, 3.644, 13.354]]}, "run_times": ["melt and quench of 2 cells with the learned potential PET-MAD, 64 runs (175 atoms): 2,414 to 6,155 s each on 4 vCPUs (AMD EPYC, Intel Xeon).", "r²SCAN relaxation, 128 runs (175 atoms): 132 to 1,248 s each on 16 vCPUs (AMD EPYC, Intel Xeon).", "HSE06 single point, 4 runs (175 atoms): 655 to 1,782 s each on 16 vCPUs (AMD EPYC, Intel Xeon)."]}